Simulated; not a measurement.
{"formula": "K2Co3(P2O7)2·2H2O", "space_group": "P2_1/c", "property": "Bader charges", "method": {"name": "r²SCAN+U (U = 2.3 eV on Co), with Bader's analysis of the density", "program": "our DFT code", "known_error": "In our tests on over 100 crystals, our DFT code's and VASP's mean charges of an element differed by 0.01 e in the median, and by about 0.3 e at most, in perchlorates, where our DFT code's match a calculation with all the electrons."}, "notes": ["Sites are numbered by element in the order of the structure's list, and are given only where an element's atoms differ by 0.05 e or more.", "A Bader charge is not an oxidation state: in a salt it's usually smaller, and in an alloy it also counts how the atoms share the space.", "Our own script averages the atoms' charges, and gives any maximum of the density on a bond between two like atoms of a non-metal or metalloid to those atoms.", "The remaining notes are on the crystal's structure and ground state.", "In our tests on oxides, the gap in r²SCAN with a U missed measured ones by 0.5 eV on average, and was about as often too wide as too narrow.", "r²SCAN+U can choose the wrong magnetic order, or give one to a crystal that really has none."], "values": {"mean_charges_e": {"K": 0.89, "Co": 1.5, "H": 0.64, "P": 3.86, "O": -1.52}, "charges_of_unlike_sites_e": {"O1": -1.53, "O2": -1.53, "O3": -1.54, "O4": -1.54, "O5": -1.61, "O6": -1.28, "O7": -1.54, "O8": -1.56}, "mean_basin_volumes_Å3": {"K": 20.1, "Co": 9.3, "H": 1.7, "P": 2.8, "O": 15.5}}, "structure": {"cell": {"a": 9.123, "b": 8.11, "c": 9.223, "beta": 99.28}, "sites": [["K", "4e", 0.4244, 0.225, 0.0232], ["Co", "2a", 0, 0, 0], ["Co", "4e", 0.1349, 0.6394, 0.9978], ["H", "4e", 0.2163, 0.0331, 0.7328], ["H", "4e", 0.3757, 0.5085, 0.2035], ["P", "4e", 0.1022, 0.1977, 0.2903], ["P", "4e", 0.3041, 0.5692, 0.7344], ["O", "4e", 0.0105, 0.2042, 0.1371], ["O", "4e", 0.0402, 0.0755, 0.3895], ["O", "4e", 0.1368, 0.1354, 0.8618], ["O", "4e", 0.1831, 0.6266, 0.6099], ["O", "4e", 0.2624, 0.1243, 0.2661], ["O", "4e", 0.2721, 0.5009, 0.1546], ["O", "4e", 0.3034, 0.6608, 0.8773], ["O", "4e", 0.456, 0.5568, 0.6908]], "relaxed_in": "r²SCAN+U (U = 2.3 eV on Co)", "starting_structure": "a calculated one from the Materials Project"}, "ground_state": {"method": "r²SCAN+U", "program": "our DFT code", "energy_above_hull_meV_per_atom": 0, "magnetic_order": "antiferromagnetic"}, "run_times": {"this_property": ["Our DFT code, r²SCAN+U single point with Bader charges (58 atoms, 60 k-points, spin-polarised): 3.3 min on 16 vCPUs (AMD EPYC)."]}}